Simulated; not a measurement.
{"formula": "Zn3Sb2(NH3)12S8·2NH3", "space_group": "P-1", "property": "relaxed structure and formation energy", "method": {"name": "r²SCAN+rVV10", "program": "dft", "known_error": "On molecular and organic crystals with hydrogen in our tests, none with a Hubbard U, it put 14 formation energies 0.1 eV per atom below their measured enthalpies, and made volumes 5% too small, on average. Its competing phases and elements may have used any of our builds. Put on one zero, their energies agreed within 0.13 meV per atom in nine of ten, but about one magnetic run in fifty ended in another state."}, "notes": ["The values with spin–orbit coupling rest on a further run, with no atom moved. All the others leave it out.", "The hull is built from a list of measured and predicted phases of these elements, in the same method. Most of those were relaxed by a learned potential and then loosely by DFT, which in a few left the potential's cell as it was.", "The formation energy leaves out zero-point energy, which matters with so much hydrogen, and in our tests those of compounds rich in N–H bonds lay 0.06 to 0.19 eV per atom below their measured enthalpies.", "The cohesive energy is relative to free atoms, and not to free molecules.", "A label such as Zn1 counts that element's sites, in the structure's order.", "Our list of phases has no other structure of this formula, so none was compared.", "In a crystal of molecules, the gap in r²SCAN+rVV10 was typically 35 to 45% narrower than by G₀W₀ in our tests."], "structure": {"cell": {"a": 7.525, "b": 8.11, "c": 12.834, "alpha": 81.85, "beta": 86.02, "gamma": 75.29}, "sites": [["Zn", "1a", 0, 0, 0], ["Zn", "2i", 0.3641, 0.272, 0.5386], ["Sb", "2i", 0.2772, 0.3267, 0.2605], ["N", "2i", 0.0331, 0.7259, 0.9894], ["N", "2i", 0.1646, 0.0171, 0.8516], ["N", "2i", 0.1775, 0.1282, 0.5628], ["N", "2i", 0.2069, 0.5144, 0.5468], ["N", "2i", 0.2542, 0.9233, 0.0849], ["N", "2i", 0.3023, 0.4099, 0.8234], ["N", "2i", 0.4712, 0.7834, 0.3382], ["H", "2i", 0.0702, 0.6546, 0.0601], ["H", "2i", 0.0842, 0.3001, 0.0319], ["H", "2i", 0.0675, 0.178, 0.6096], ["H", "2i", 0.0988, 0.9743, 0.7979], ["H", "2i", 0.0939, 0.5139, 0.596], ["H", "2i", 0.1338, 0.6803, 0.9362], ["H", "2i", 0.1296, 0.1188, 0.4913], ["H", "2i", 0.1741, 0.138, 0.8225], ["H", "2i", 0.1643, 0.5709, 0.4733], ["H", "2i", 0.1675, 0.4441, 0.8041], ["H", "2i", 0.2408, 0.8449, 0.1529], ["H", "2i", 0.2372, 0.0065, 0.5966], ["H", "2i", 0.2981, 0.0242, 0.1038], ["H", "2i", 0.2948, 0.9395, 0.8559], ["H", "2i", 0.2769, 0.5903, 0.5754], ["H", "2i", 0.3083, 0.3869, 0.9033], ["H", "2i", 0.3573, 0.8553, 0.0408], ["H", "2i", 0.3533, 0.5149, 0.8015], ["H", "2i", 0.3722, 0.7159, 0.3435], ["H", "2i", 0.4006, 0.9094, 0.3246], ["H", "2i", 0.4514, 0.2524, 0.7286], ["S", "2i", 0.0845, 0.1451, 0.3098], ["S", "2i", 0.12, 0.6107, 0.2774], ["S", "2i", 0.4124, 0.306, 0.0943], ["S", "2i", 0.4766, 0.7502, 0.6196]], "relaxed_in": "r²SCAN+rVV10", "before_relaxation": {"source": "a calculated one from the Materials Project", "space_group": "P-1", "cell": {"a": 8.155, "b": 8.697, "c": 13.52, "alpha": 84.22, "beta": 88.37, "gamma": 74.35}, "sites": [["Zn", "1a", 0, 0, 0], ["Zn", "2i", 0.3577, 0.2703, 0.5352], ["Sb", "2i", 0.2715, 0.3318, 0.2688], ["N", "2i", 0.0284, 0.7399, 0.9899], ["N", "2i", 0.1526, 0.0065, 0.8602], ["N", "2i", 0.1858, 0.1365, 0.5579], ["N", "2i", 0.2179, 0.5016, 0.5501], ["N", "2i", 0.2378, 0.9278, 0.0825], ["N", "2i", 0.318, 0.3988, 0.8235], ["N", "2i", 0.4853, 0.7852, 0.3444], ["H", "2i", 0.0667, 0.6716, 0.0558], ["H", "2i", 0.0802, 0.2839, 0.0329], ["H", "2i", 0.0835, 0.1872, 0.6007], ["H", "2i", 0.0946, 0.9637, 0.8067], ["H", "2i", 0.1147, 0.5104, 0.5966], ["H", "2i", 0.1203, 0.6985, 0.9385], ["H", "2i", 0.1427, 0.1275, 0.488], ["H", "2i", 0.1559, 0.1205, 0.834], ["H", "2i", 0.1758, 0.5523, 0.4798], ["H", "2i", 0.1955, 0.4478, 0.7984], ["H", "2i", 0.2291, 0.8539, 0.1453], ["H", "2i", 0.2442, 0.0231, 0.5898], ["H", "2i", 0.2733, 0.024, 0.1037], ["H", "2i", 0.2764, 0.9376, 0.8655], ["H", "2i", 0.2917, 0.568, 0.5757], ["H", "2i", 0.3109, 0.3739, 0.8989], ["H", "2i", 0.3348, 0.8651, 0.0405], ["H", "2i", 0.3784, 0.4883, 0.8137], ["H", "2i", 0.3903, 0.7281, 0.3518], ["H", "2i", 0.4265, 0.9057, 0.3332], ["H", "2i", 0.4477, 0.2523, 0.7195], ["S", "2i", 0.0939, 0.1632, 0.3086], ["S", "2i", 0.1263, 0.6029, 0.2875], ["S", "2i", 0.4003, 0.2997, 0.1129], ["S", "2i", 0.4954, 0.7479, 0.6116]]}}, "values": {"formation_energy_eV_per_atom": -0.425, "energy_above_hull_meV_per_atom": 0, "cohesive_energy_eV_per_atom": 3.33, "band_gap_eV": 2.6, "gap_is_direct": false, "least_direct_gap_eV": 2.62, "density_g_per_cm3": 2.07, "volume_Å3_per_atom": 10.86, "magnetic_order": "none", "formation_energy_with_spin_orbit_eV_per_atom": -0.425, "band_gap_with_spin_orbit_eV": 2.61, "least_direct_gap_with_spin_orbit_eV": 2.62, "dimensions_of_bonding": 0, "is_polar": false, "nearest_neighbours_Å": {"N–H": 1.02, "Zn–N": 2.01, "Zn–S": 2.29, "Sb–S": 2.31}, "neighbours": {"Zn1": "6 N (2 at 2.17, 2 at 2.20 and 2 at 2.21 Å) [ZnN₆ octahedron, angles 87 to 93°]", "Zn2": "3 N (1 at 2.01 and 2 at 2.03 Å) and 1 S at 2.29 Å [ZnN₃S tetrahedron, angles 103 to 113°]", "Sb": "4 S at 2.31 to 2.39 Å [SbS₄ tetrahedron, angles 106 to 114°]", "N1, N2, N3, N4, N5 and N7": "3 H at 1.02 to 1.04 Å and 1 Zn at 2.01 to 2.21 Å", "N6": "3 H at 1.02 Å", "H1": "1 N at 1.02 Å, facing 1 S at 2.80 Å (N–H···S 154°)", "H2, H5, H9, H10, H11, H13, H14, H16, H17, H19 and H20": "1 N at 1.02 Å, facing 1 S at 2.50 to 2.66 Å (N–H···S 150 to 172°)", "H3, H4, H7, H12 and H15": "1 N at 1.02 to 1.03 Å, facing 1 S at 2.35 to 2.49 Å (N–H···S 155 to 172°)", "H6": "1 N at 1.02 Å, facing 1 N at 2.78 Å (N–H···N 147°, beyond van der Waals contact)", "H8": "1 N at 1.02 Å, facing 1 N at 2.62 Å (N–H···N 153°)", "H18": "1 N at 1.02 Å, facing 1 S at 3.03 Å (N–H···S 135°, beyond van der Waals contact)", "H21": "1 N at 1.04 Å, facing 1 N at 1.97 Å (N–H···N 157°)", "S1, S2 and S3": "1 Sb at 2.31 to 2.34 Å", "S4": "1 Zn at 2.29 Å and 1 Sb at 2.39 Å (Zn–S–Sb 101°)"}, "shortest_distances_of_other_pairs_Å": {"Zn–Sb": 3.62}, "lowest_mixture_of_other_formulas": [{"formula": "NH3", "space_group": "P2_13", "share_of_atoms": 0.502, "formation_energy_eV_per_atom": -0.365, "structure_is_from": "the Materials Project"}, {"formula": "NH4SbS2", "space_group": "C2/c", "share_of_atoms": 0.232, "formation_energy_eV_per_atom": -0.381, "structure_is_from": "our own calculations"}, {"formula": "(NH4)2S", "space_group": "Fm-3m", "share_of_atoms": 0.159, "formation_energy_eV_per_atom": -0.377, "structure_is_from": "OQMD"}, {"formula": "ZnS", "space_group": "F-43m", "share_of_atoms": 0.087, "formation_energy_eV_per_atom": -0.973, "structure_is_from": "the Materials Project"}, {"formula": "N2", "space_group": "P4_2/mnm", "share_of_atoms": 0.019, "formation_energy_eV_per_atom": -0.047, "structure_is_from": "the Materials Project"}], "energy_above_that_mixture_meV_per_atom": -8}, "notes_on_the_results": {"notes": ["DFT reaches this structure both by itself and after a learned potential has taken the relaxation's first steps. No distortion of lower symmetry was looked for, except any that an order of spins or orbitals brings, so the crystal may be unstable against one.", "Through its 6 N, Zn1 shares no corner. Through its 3 N and 1 S, Zn2 shares a corner with 1 Sb. Through its 4 S, Sb shares a corner with 1 Zn.", "The strongest bonds, judged by their lengths, form separate ZnN₆H₁₈, ZnSbN₃H₉S₄ and NH₃ groups, and the shortest contact between those is N–H at 1.97 Å. Between atoms other than H it is N–N at 2.96 Å.", "The formation energy is relative to hcp Zn, rhombohedral Sb, N₂ molecules, H₂ molecules and orthorhombic S₈.", "The relaxed crystal is itself among the listed phases, one from the Materials Project, and the Materials Project or the COD lists a sample in its space group.", "No moments survive from a start with parallel spins.", "The band gap is indirect, from the zone-boundary point k = (0.5, 0, 0) to Γ. The least direct gap lies at Γ. Here k is in the reciprocal axes of the conventional cell."]}, "run_times": {"relaxation_and_ground_state": ["The learned potential PET-MAD, first guess at the structure, which DFT may not use (69 atoms): 24 s on 4 vCPUs (Intel Xeon).", "r²SCAN+rVV10 single point, 3 runs (69 atoms): from 16 s (8 k-points) to 40 s (12 k-points, spin-polarised) on 16 vCPUs (Intel Xeon), summing to 78 s.", "r²SCAN+rVV10 relaxation, 4 runs (69 atoms): from 20 s (8 k-points, 2 steps) to 51 s (60 k-points, 2 steps) on 16 vCPUs (Intel Xeon), summing to 2.6 min.", "r²SCAN+rVV10 single point with band energies, 2 runs (69 atoms, 18 k-points): 42 s (bands at 51 k-points) and 78 s (bands at 95 k-points) on 16 vCPUs (Intel Xeon).", "r²SCAN+rVV10+SOC single point with band energies (69 atoms, 8 k-points, bands at 12 k-points): 34 s on 16 vCPUs (Intel Xeon).", "Together these used 1.7 vCPU-hours."]}}